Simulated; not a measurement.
{"formula": "PbCrO4", "space_group": "P2_1/c", "property": "the band gap in the modified Becke–Johnson potential, a semilocal stand-in for a hybrid", "method": {"name": "the mBJ potential, starting from the crystal as relaxed in r²SCAN", "program": "VASP 6.6.1", "run_in": "mBJ", "in_general": "Tran and Blaha's potential (2009) is made for gaps. It is self-consistent on the ground state's structure and magnetic order, without spin–orbit coupling. In our tests against measured gaps, it erred by 0.2 eV without bias for 29 common s–p semiconductors, where r²SCAN was 0.55 too low. mBJ averaged 0.7 too low for wide-gap insulators, 0.4 for empty d shells and 1.3 for copper(I). Open d shells can be far off. VASP gives the potential and its levels, and our own scripts find the band edges.", "caveats": ["The authors of mBJ fitted its two parameters to the measured band gaps of 23 solids, and this crystal may have been among them."]}, "structure": {"cell": {"a": 6.805, "b": 7.437, "c": 8.741, "beta": 127.18}, "sites": [["Pb", "4e", 0.1803, 0.1406, 0.2825], ["Cr", "4e", 0.3206, 0.6649, 0.2013], ["O", "4e", 0.1437, 0.6556, 0.6267], ["O", "4e", 0.1936, 0.509, 0.2486], ["O", "4e", 0.3472, 0.5995, 0.0333], ["O", "4e", 0.3983, 0.2113, 0.1125]], "relaxed_in": "r²SCAN", "starting_structure": "a measured one from the Crystallography Open Database"}, "values": {"band_gap_in_mBJ_in_eV": 2.14, "excess_of_the_least_direct_gap_over_the_band_gap_in_mBJ_in_eV": 0.05}, "notes_on_the_results": {"notes": ["Band gap in mBJ, by VASP, on the structure that r²SCAN gave: 2.14 eV, indirect, from a point near k = (0.46, 0, −0.26) to the zone-boundary point k = (0.5, 0, 0). At their nearest, the two edges' k-points lie 0.26 Å⁻¹ apart. The least direct gap is 2.19 eV, at a point near k = (0.48, 0.01, −0.15). Here k is in the reciprocal axes of the conventional cell.", "The potential's strength c, which follows from the cell's mean of |∇ρ|/ρ, is 1.43. Becke and Johnson's own potential has c = 1.", "Band gap in r²SCAN itself, by our DFT code in the ground state: 2.06 eV, indirect, from a point near k = (0.45, 0, −0.29) to the zone-boundary point k = (0.5, 0, 0)."]}, "run_times": {"this_calculation": ["VASP, mBJ ground state and band-edge search (24 atoms, 36 k-points): 20 min on 16 vCPUs (Intel Xeon)."]}}